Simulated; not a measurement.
{"formula": "Sr2BiMnS5", "space_group": "Cmc2_1", "property": "relaxed structure and formation energy", "method": {"name": "r²SCAN", "program": "dft", "known_error": "On compounds other than oxides and halides in our tests, it missed measured formation enthalpies by 0.06 eV per atom and volumes by 1.6% on average. Its competing phases and elements may have used one too. Put on one zero, their energies agreed within 0.13 meV per atom in nine of ten, but about one magnetic run in fifty ended in another state."}, "notes": ["A learned potential took the relaxation's first steps, and DFT finished it. No distortion of lower symmetry was looked for, except any that an order of spins or orbitals brings, so the crystal may be unstable against one.", "The values with spin–orbit coupling rest on a further run, with no atom moved and the spins started along c. All the others leave it out. In our tests on four compounds of Pb, formation energies lay 0.12 eV per atom below measured enthalpies on average without the coupling, and 0.03 below with it.", "The hull is built from a list of measured and predicted phases of these elements, in the same method. Most of those were relaxed by a learned potential and then loosely by DFT, which in a few left the potential's cell as it was.", "In our tests the cohesive energies of 22 transition metals missed by 0.4 eV per atom on average, and a compound carries its elements' errors in proportion.", "Without spin–orbit coupling, which lowers free atoms of Tl, Pb, Bi and Po, the cohesive energy is too high.", "A label such as Sr1 counts that element's sites, in the structure's order.", "Our list of phases has no other structure of this formula, so none was compared.", "Its gap is called direct or indirect in the zone of the magnetic cell, which is twice as large as the crystal's primitive cell and folds its bands.", "Without spin–orbit coupling, the gap in r²SCAN of a compound of Pb, Bi or Po can be far wider than the real one, as it is in PbTe and Bi₂Te₃.", "r²SCAN can choose the wrong magnetic order, or give one to a crystal that really has none."], "caution": "Some of these results are doubtful; see the notes after them.", "values": {"formation_energy_eV_per_atom": -1.426, "energy_above_hull_meV_per_atom": 50, "cohesive_energy_eV_per_atom": 4.08, "band_gap_eV": 0.19, "gap_is_direct": false, "least_direct_gap_eV": 0.25, "density_g_per_cm3": 4.5, "volume_Å3_per_atom": 24.59, "magnetic_order": "antiferromagnetic", "kind_of_order_is_decided_in_this_method": true, "net_moment_μB_per_formula_unit": 0.0, "formation_energy_with_spin_orbit_eV_per_atom": -1.389, "band_gap_with_spin_orbit_eV": 0.18, "dimensions_of_bonding": 3, "is_polar": true, "nearest_neighbours_Å": {"Mn–S": 2.21, "Bi–S": 2.58, "Sr–S": 3.02}, "neighbours": {"Sr1": "8 S at 3.04 to 3.19 Å", "Sr2": "8 S at 3.02 to 3.59 Å", "Bi": "6 S at 2.58 to 3.23 Å", "Mn": "4 S (1 at 2.21, 2 at 2.33 and 1 at 2.34 Å) [MnS₄, with angles of 96, 107, 111 and 122°]", "S1": "2 Mn at 2.33 Å (122° apart), 2 Sr at 3.19 and 3.25 Å and 1 Bi at 3.23 Å", "S2": "2 Bi at 2.78 Å (95° apart) and 3 Sr (2 at 3.10 and 1 at 3.14 Å)", "S3": "1 Mn at 2.34 Å, 2 Bi at 2.92 Å and 3 Sr (2 at 3.18 and 1 at 3.59 Å)", "S4": "1 Bi at 2.58 Å and 4 Sr (2 at 3.02 and 2 at 3.04 Å)", "S5": "1 Mn at 2.21 Å and 4 Sr (2 at 3.07 and 2 at 3.11 Å)"}, "shortest_distances_of_other_pairs_Å": {"Bi–Mn": 3.6, "Sr–Mn": 3.81, "Sr–Bi": 3.95}, "lowest_mixture_of_other_formulas": [{"formula": "Sr4Bi6S13", "space_group": "P2_1/m", "share_of_atoms": 0.426, "formation_energy_eV_per_atom": -1.153, "structure_is_by_analogy": true}, {"formula": "SrS", "space_group": "Fm-3m", "share_of_atoms": 0.296, "formation_energy_eV_per_atom": -2.464, "structure_is_from": "the Materials Project"}, {"formula": "MnS2", "space_group": "P-3m1", "share_of_atoms": 0.167, "formation_energy_eV_per_atom": -0.782, "structure_is_by_analogy": true}, {"formula": "MnS", "space_group": "F-43m", "share_of_atoms": 0.111, "formation_energy_eV_per_atom": -1.12, "structure_is_from": "the Materials Project"}], "energy_above_that_mixture_meV_per_atom": 50}, "structure": {"cell": {"a": 4.078, "b": 17.623, "c": 12.316}, "sites": [["Sr", "4a", 0, 0.1162, 0], ["Sr", "4a", 0, 0.1253, 0.3491], ["Bi", "4a", 0, 0.1978, 0.6526], ["Mn", "4a", 0, 0.4538, 0.2583], ["S", "4a", 0, 0.0152, 0.6784], ["S", "4a", 0, 0.2942, 1.0001], ["S", "4a", 0, 0.3278, 0.3187], ["S", "4a", 0, 0.3436, 0.6739], ["S", "4a", 0, 0.4948, 0.9222]], "relaxed_in": "r²SCAN", "before_relaxation": {"source": "a calculated one from the Alexandria database", "space_group": "Cmc2_1", "cell": {"a": 4.064, "b": 17.739, "c": 12.425}, "sites": [["Sr", "4a", 0, 0.1145, 0], ["Sr", "4a", 0, 0.1236, 0.3508], ["Bi", "4a", 0, 0.2007, 0.651], ["Mn", "4a", 0, 0.4526, 0.2648], ["S", "4a", 0, 0.0228, 0.6834], ["S", "4a", 0, 0.2898, 0.998], ["S", "4a", 0, 0.3268, 0.3157], ["S", "4a", 0, 0.3478, 0.6743], ["S", "4a", 0, 0.4933, 0.9273]]}}, "notes_on_the_results": {"notes": ["Through its 8 S, Sr1 shares faces with 3 Sr, edges with 3 Sr, 3 Bi and 2 Mn, and corners with 4 Sr, 3 Bi and 2 Mn. Through its 8 S, Sr2 shares faces with 3 Sr, edges with 3 Sr, 3 Bi and 2 Mn, and corners with 4 Sr, 3 Bi and 1 Mn. Through its 6 S, Bi shares edges with 6 Sr, 2 Bi and 2 Mn, and corners with 6 Sr. Through its 4 S, Mn shares edges with 4 Sr and 2 Bi, and corners with 3 Sr and 2 Mn (Mn–S–Mn 122°).", "The formation energy is relative to fcc Sr (ferromagnetic in r²SCAN, unlike the real metal; the moments lower that metal by about 8 meV per Sr atom), rhombohedral Bi, antiferromagnetic δ-Mn (lower in r²SCAN than its usual form) and orthorhombic S₈.", "The MnS in the mixture lies 45 meV per atom below its usual form, which is in space group Fm-3m (COD 9008675).", "Against the structure on which the magnetic orders were first compared, the lowest one's relaxation shifts atoms by up to 0.09 Å.", "Spin–orbit coupling changes the gap by at most a third, and on average narrows the direct gaps by under a third of the least one, so the bands are taken not to be inverted by it. Its band edges weren't searched for again with spin–orbit coupling, so its gap with that may be too wide."]}, "run_times": {"relaxation_and_ground_state": ["The learned potential PET-OMat, first guess at the structure, which DFT may not use (18 atoms): 9 s on 4 vCPUs (Intel Xeon).", "r²SCAN single point (18 atoms, 24 k-points, spin-polarised): 36 s on 4 vCPUs (AMD EPYC).", "r²SCAN single point, 14 runs (spin-polarised): from 19 s (18 atoms, 80 k-points, light settings) to 2.4 min (36 atoms, 96 k-points) on 16 vCPUs (AMD EPYC), summing to 13 min.", "r²SCAN relaxation, 3 runs (spin-polarised): from 64 s (18 atoms, 120 k-points, 8 steps) to 3.2 min (36 atoms, 48 k-points, 7 steps) on 16 vCPUs (AMD EPYC), summing to 7.0 min.", "r²SCAN single point with band energies, 4 runs (36 atoms, spin-polarised): from 50 s (12 k-points, bands at 15 k-points) to 4.5 min (96 k-points, bands at 81 k-points) on 16 vCPUs (AMD EPYC), summing to 13 min.", "r²SCAN+SOC single point with band energies (36 atoms, 12 k-points, bands at 15 k-points): 11 min on 16 vCPUs (AMD EPYC).", "Together these used 12 vCPU-hours."]}}